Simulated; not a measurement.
{"formula": "Pa2Br8F", "space_group": "Immm", "property": "magnetic ordering temperature, exchange couplings and magnons", "method": {"name": "r²SCAN linear response, with a classical Monte Carlo", "program": "The DFT code and UppASD 6.0.2", "known_error": "Our tests had too few crystals with such spins to give its error, but a weak ferromagnet's temperature can be over ten times too high."}, "notes": ["These values belong to the calculated collinear order, which may well not be the real one, and another order would have others.", "The spins are turned slightly, with all the electrons free to relax, and the energy is mapped on E = −Σ J e·e over pairs of unit vectors, so a positive J favours parallel spins.", "The response is on a k-mesh of 128 points, with 232 empty bands and a smearing of 0.1 eV.", "The Curie–Weiss temperature is much rougher than an ordering temperature, and can have the wrong sign where couplings compete.", "The remaining notes are on the crystal's structure and ground state.", "Few compounds of Pa have been made, so a missing competing phase is likelier than usual.", "A partly filled 5f shell has several states in r²SCAN, and a calculation can end in one that is up to 0.1 eV per atom above the lowest, with another gap and another ranking of the magnetic orders.", "r²SCAN+rVV10 can give a metal moments that are too large, or that the real one lacks, and can choose the wrong order."], "caution": "Some of these results are doubtful; see the notes after them.", "structure": {"cell": {"a": 5.693, "b": 10.598, "c": 13.758}, "sites": [["Pa", "4i", 0, 0, 0.1645], ["Br", "4i", 0, 0, 0.3574], ["Br", "4j", 0.5, 0, 0.1408], ["Br", "8l", 0, 0.2502, 0.1455], ["F", "2a", 0, 0, 0]], "relaxed_in": "r²SCAN+rVV10", "starting_structure": "a calculated one from the Alexandria database"}, "values": {"neel_temperature_K": null}, "ground_state": {"method": "r²SCAN+rVV10", "program": "dft", "energy_above_hull_meV_per_atom": 101, "magnetic_order": "antiferromagnetic"}, "notes_on_the_results": {"notes": ["Because of the f moments of Pa, none of the figures below is given as a value.", "An oxide or a halide without a gap is often a false metal, whose couplings can be far from the real crystal's.", "In this calculation it is a metal. Its spins are Pa 0.50 μB, with what they induce around them. Spin–orbit coupling is left out, and the functional describes the f moments of Pa badly, so what follows may be far from the truth.", "The chief couplings in meV, each with the first atom's number of such neighbours and how their spins lie: Pa–Pa +0.02 (1 at 4.53 Å, parallel), −0.10 (2 at 5.69 Å, opposed), +0.06 (4 at 6.46 Å, half opposed), −0.02 (1 at 9.23 Å, parallel).", "All of one atom's couplings add up to: Pa +0.22 meV. In such a sum each counts as positive where it favours this order. The model fades them out between 7 and 14 Å, and each sum is of the faded ones, though the chief couplings are given whole. Pairs that the crystal's symmetry relates have different couplings in this order, which no Heisenberg model on a rigid lattice would give. The couplings are therefore averaged, and then add up to: Pa +0.20 meV. In the model, parallel spins lie 0.09 meV per spin above this order, with the structure held.", "Cooled in UppASD, the model ends in a spiral or canted state, 0.02 meV per spin below this order. That gain is 15.7% of the cooled state's energy. In that state the Pa–Pa pairs at 6.46 Å that are opposed in this order have a mean cosine of +0.26, and the Pa–Pa pairs at 6.46 Å that are parallel in this order have a mean cosine of +0.20. That is for the averaged couplings. With those that were calculated, a small turn lowers this order's energy.", "In a classical Monte Carlo (UppASD) the cooled state orders at 0.28 K, against 0.93 K in mean field. That state isn't the collinear order that was calculated. Couplings from small turns may not hold so far from the calculated order, so they suggest only that turning some spins would lower it. Moments this small change their size as they turn, which the model leaves out, so the temperatures may be wrong by a factor of two or more. The Curie–Weiss temperature is +0.11 K.", "The remaining notes are on the crystal's structure and ground state.", "The ground state's moments on protactinium are the spins alone, without the orbital moments that spin–orbit coupling brings. The real moments on protactinium, and their order, may be quite different, or they may vanish.", "The ground state's Fermi level lies less than 0.1 eV above a gap of about 1.8 eV, with 2 electrons between them for every 22 atoms, and less than 0.1 eV below a gap of about 0.7 eV, with 2 holes between them for every 22 atoms. r²SCAN puts the filled 5f levels of protactinium too high and the empty ones too low, which can close a gap. Such salts are usually insulators, so the real crystal may well have a gap."]}, "run_times": {"this_property": ["r²SCAN single point (22 atoms, 3×3×3 k-mesh, spin-polarised, light settings): 16 s on 16 vCPUs (Intel Xeon).", "r²SCAN single point with exchange couplings (22 atoms, 128 k-points, spin-polarised): 31 min on 32 vCPUs (Intel Xeon).", "UppASD, classical Heisenberg Monte Carlo temperature scan with the model's ground state (4 spins and 108 couplings per cell, supercells of some thousands of spins): 29 s on 16 vCPUs (AMD EPYC).", "Together these used 17 vCPU-hours."]}}